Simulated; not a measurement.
{"formula": "Hf4AgAu", "space_group": "P4/mmm", "property": "optical response and colour of a metal", "method": {"name": "r²SCAN", "program": "dft", "known_error": "In our tests on 21 metals, its reflectance near 633 nm missed the measured one by 4 percentage points in the median, but by 19 to 28 in copper, TiN and AuAl₂, and in an earlier test by 38 in VN."}, "notes": ["The spectrum is that of independent particles, without local fields or spin–orbit coupling. The free electrons' damping isn't calculated, but taken as 0.1 eV. The transitions between bands are smeared by 0.1 eV, and their lifetimes, which would smooth peaks and dips, are left out.", "A reflectance is a flat surface's at normal incidence, and the colour is that of its mirror reflection in daylight. They and ε are means over polarisations. The film is free-standing and has that mean ε, and the sunlight is AM1.5G. The sphere is far smaller than the wavelength, and a value for a range is a mean over photon energy. The dip is the lowest clear local minimum from 390 to 750 nm, and its place is only rough.", "The lowest plasmon is taken as the first energy at which ε₁ rises through zero with an ε₂ under 2, or under 5 if that zero is sharp. The strongest peak of energy loss can lie far higher. Over 8 eV ε₁ often grazes zero, so the plasmon can be many eV wide, and another zero could have counted. Its energy hasn't been tested against measurement."], "structure": {"cell": {"a": 3.218, "c": 11.811}, "sites": [["Hf", "2g", 0, 0, 0.3389], ["Hf", "2h", 0.5, 0.5, 0.1654], ["Ag", "1a", 0, 0, 0], ["Au", "1d", 0.5, 0.5, 0.5]], "relaxed_in": "r²SCAN", "starting_structure": "a calculated one from the Alexandria database"}, "values": {"unscreened_plasma_energy_of_free_electrons_eV": 3.64, "least_unscreened_plasma_energy_over_polarisations_eV": 3.13, "polarisation_of_plasmon_and_onset": "across c", "lowest_plasmon_eV": 13.52, "interband_onset_eV": null, "reflectance_percent": {"450 nm": 51, "550 nm": 50, "633 nm": 52, "650 nm": 54}, "permittivity_at_633_nm": {"ε1": 2.0, "ε2": 19}, "dip_in_reflectance": {"wavelength_nm": 580, "reflectance_percent": 48}, "interband_ε2": {"0.5 eV": 30, "0.75 eV": 38, "1 eV": 36, "1.25 eV": 25, "1.5 eV": 26, "2 eV": 18, "3 eV": 20, "5 eV": 6.7}, "colour_CIELAB": {"L*": 76, "a*": 0, "b*": -1, "C*": 1}, "sunlight_absorbed_by_an_opaque_piece_percent": 45, "daylight_through_a_10_nm_film_percent": 23, "width_of_hyperbolic_range_eV": 0.0, "absorption_of_a_small_sphere_in_water_um2_per_um3": {"400 to 700 nm": 12, "700 to 1350 nm": 4.8}, "mean_interband_ε2_from_800_to_2500_nm": 32}, "ground_state": {"method": "r²SCAN", "program": "dft", "energy_above_hull_meV_per_atom": 0, "magnetic_order": "none"}, "notes_on_the_results": {"notes": ["The free electrons' plasma energy is 3.64 eV (3.9 across c and 3.1 along c). The plasmon is given for light polarised across c, where the crystal conducts best. That polarisation's ε₁ first rises through zero at 0.58 eV, but with an ε₂ of 25 that is too damped to count as a plasmon. The lowest zero that is sharp, or has little loss, is the plasmon at 13.52 eV.", "Up to 8 eV, the mean ε₂ of the transitions between bands has local peaks of 40 at 0.8 eV and 8.4 at 5.7 eV. For light polarised across c, the ε₂ of the transitions between bands is already over 1 at 0.3 eV, the lowest energy that is looked at, so no onset is given. A clear window, in which it stays under 1 just above the plasmon, is looked for only where the plasmon lies under 5 eV.", "At 633 nm, by axis, ε is 5.8 + 20i across c and −5.7 + 16i along c. Depending on the polarisation, it reflects 49% across c and 58% along c, a contrast of 9 points.", "Between 0.5 and 5 eV, a small sphere of it in water absorbs with its most prominent peak at 4.24 eV, where its cross-section for each volume is 62 μm² per μm³ and ε is −0.62 + 5.4i for the polarisation that absorbs most. The sphere's plasmon needs ε₁ near −3.5 and a small ε₂.", "From 5.67 eV to 6.22 eV, ε₁ is negative for one polarisation and positive for another, and that is the widest of several such stretches. But to count as hyperbolic it has to be larger in size than ε₂ in both, and no such range is 0.05 eV wide. Within that stretch it comes nearest at 6.03 eV, where ε is −1.0 + 8.0i across c and 1.1 + 9.0i along c."]}, "run_times": {"this_property": ["r²SCAN single point with independent-particle optics (6 atoms, 484 k-points, 242-point k-mesh for the optics, 128 bands, k·p interpolation between the k-points): 91 s on 4 vCPUs (AMD EPYC)."]}}